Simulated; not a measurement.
{"formula": "Pd5Cu2Si", "space_group": "Pbam", "property": "plasma frequency and Fermi velocity", "method": {"name": "r²SCAN", "program": "The DFT code and BoltzTraP2 26.3.1", "known_error": "In our tests on 28 metals, its plasma frequencies missed the measured ones by 13% in the median and were mostly too high, most of all in the magnets Fe and FeSn, at 1.7 and 2.6 times the measured."}, "notes": ["BoltzTraP2 interpolated the bands from 2821 irreducible k-points. The sums over the Fermi surface are at 300 K, without spin–orbit coupling. The plasma frequency is Drude's, unscreened. All electrons are taken to have one mean free path λ, which isn't calculated. Correlations that make electrons heavier are left out."], "structure": {"cell": {"a": 5.284, "b": 10.125, "c": 4.093}, "sites": [["Pd", "2a", 0, 0, 0], ["Pd", "4g", 0.1066, 0.2719, 0], ["Pd", "4h", 0.1705, 0.6049, 0.5], ["Cu", "4h", 0.1545, 0.8617, 0.5], ["Si", "2c", 0, 0.5, 0]], "relaxed_in": "r²SCAN", "starting_structure": "a calculated one from the Alexandria database"}, "values": {"plasma_frequency_eV": 3.93, "rms_fermi_velocity_1e5_m_per_s": 4.48, "resistivity_times_mean_free_path_1e-16_ohm_m2": 15.9, "lowest_plasma_frequency_eV": 3.55, "highest_plasma_frequency_eV": 4.27, "resistivity_times_mean_free_path_along_best_axis_1e-16_ohm_m2": 14.0, "resistivity_times_mean_free_path_along_worst_axis_1e-16_ohm_m2": 19.4}, "ground_state": {"method": "r²SCAN", "program": "dft", "energy_above_hull_meV_per_atom": 6, "magnetic_order": "none"}, "notes_on_the_results": {"notes": ["The plasma frequency is 4.27 eV along a, 3.93 along c and 3.55 along b, with a root mean square of 3.93. On their own k-mesh, these sums have 0.40 states per eV and atom at the Fermi level.", "The resistivity times λ is 14.0 × 10⁻¹⁶ Ω m² along a, 15.3 along c and 19.4 along b, with a harmonic mean of 15.9."]}, "run_times": {"this_property": ["r²SCAN single point with band energies, 14 runs (16 atoms, 210 k-points): from 15 s (bands at 75 k-points) to 87 s (bands at 320 k-points) on 16 vCPUs, summing to 8.3 min.", "BoltzTraP2, band interpolation and Boltzmann transport, 5 runs (16 atoms): from 4 s (6 bands, 75 irreducible k-points) to 46 s (7 bands, 2,821 irreducible k-points) on 4 vCPUs (AMD EPYC), summing to 72 s.", "Together these used 2.3 vCPU-hours."]}}